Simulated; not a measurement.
{"formula": "CuOsF6", "space_group": "R-3", "property": "refractive index and optical absorption", "method": {"name": "r²SCAN by independent particles, moved to HSE06's gap, without excitons, local fields, phonons or spin–orbit coupling", "program": "dft", "known_error": "Our tests don't cover a spectrum that fails its checks."}, "notes": ["Optical spectrum by independent particles, in the DFT code with r²SCAN, without excitons, local fields, phonons or spin–orbit coupling. Every transition is moved up by 0.36 eV, which makes the least direct gap 0.46 eV, as in HSE06. That is also its band gap.", "Coordinates of k are in the reciprocal axes of the conventional cell.", "The remaining notes are on the crystal's structure and ground state.", "The magnetic orders were compared without spin–orbit coupling, which is strong on Os, and can change which is lowest.", "r²SCAN can choose the wrong magnetic order, or give one to a crystal that really has none."], "caution": "Some of these results are doubtful; see the notes after them.", "values": {"refractive_index_at_589_nm": null, "onset_of_direct_absorption_at_1_per_μm_eV": null}, "structure": {"cell": {"a": 5.016, "c": 13.978}, "sites": [["Cu", "3a", 0, 0, 0], ["Os", "3b", 0, 0, 0.5], ["F", "18f", 0.0161, 0.3635, 0.247]], "relaxed_in": "r²SCAN", "starting_structure": "a calculated one, made by putting other elements into a structure from the Materials Project or the Crystallography Open Database and relaxing it with the learned potential PET-OMat"}, "ground_state": {"method": "r²SCAN", "program": "dft", "energy_above_hull_meV_per_atom": 9, "magnetic_order": "ferromagnetic"}, "notes_on_the_results": {"notes": ["The unshifted direct gap is under 0.15 eV. The dipoles grow as one over that gap, and a shift doesn't shrink them, so the absorption near the edge can be far too high. So none of the figures in these notes is given as a value.", "The transition across r²SCAN's least direct gap, at the zone-boundary point k = (0.5, 0, 0.5), is weak: its Kane energy 2|p|²/m is 0.16 eV, as a mean over polarisations (0.23 across c and 0.02 along c). No transition at that point up to 3.0 eV higher has a mean Kane energy of 1 eV. But absorption is strong just above that gap, from transitions at other k-points, so this one doesn't describe the edge, which is given no Kane energy.", "Averaged over polarisations, absorption reaches 1 per μm (10⁴ cm⁻¹) at 0.46 eV, which is at the band gap of 0.46 eV, and 10 per μm at 0.51 eV. At 589 nm (2.10 eV) it is 17 per μm.", "The polarisations' onsets lie close together: their spread, from where one reaches 1 per μm to where all do, is 0.02 eV.", "Up to 7 eV, the mean ε₂, smoothed by 0.1 eV, has peaks of 56 at 0.6 eV, 2.5 at 2.2 eV, 2.9 at 4.4 eV and 3.2 at 5.8 eV.", "With the ions held, the mean permittivity is 24.89 in the static limit, for a long-wave index of 4.99 and a birefringence of 0.012. At 589 nm the mean refractive index is 1.71 (1.66 across c and 1.79 along c), with a birefringence of 0.123. That photon's energy lies above the direct gap, so the index there is the real part of a complex one, and can change fast with the wavelength. The mean index doesn't rise from 656 nm to 486, where it is 1.16 and 0.89, so it has no Abbe number.", "Sunlight (AM1.5G) offers 66.8 mA/cm² above the band gap of 0.46 eV, of which a film 500 nm thick on a mirror, with no reflection at its front, absorbs 60.1. With only the radiative loss of a perfect absorber with that gap, the film's efficiency would be 11.2%.", "The shift exceeds the gap that it corrects, so the strength of the absorption near the edge is uncertain. In a magnet one shift for all transitions is crude, and those within an ion's own shell, which colour many such crystals, are missing. If p, d or f levels of Os form a band edge, spin–orbit coupling mixes them, which can brighten a weak or forbidden transition, though not one that parity forbids.", "The remaining notes are on the crystal's structure and ground state.", "The Cu and Os ions lie on a symmetry axis and, by a rough count from the net moment, may have their d level partly filled, and no run started from a Jahn–Teller distortion that alternates from ion to ion. So r²SCAN could have missed a gap that needs such a distortion, or an order of the orbitals or charges.", "Without a U, the gap in r²SCAN of a compound with moments on an open d shell can be several times too narrow."]}, "run_times": {"this_property": ["HSE06 single point with band energies, 2 runs (8 atoms, 4×4×4 k-mesh, bands at 7 k-points, spin-polarised): 18 to 19 s each on 16 vCPUs (AMD EPYC).", "PBEsol+U single point (8 atoms, 3×3×3 k-mesh, spin-polarised): 5 s on 4 vCPUs (AMD EPYC).", "HSE06 single point (8 atoms, 4×4×4 k-mesh, spin-polarised): 11 s on 16 vCPUs (AMD EPYC).", "r²SCAN single point with independent-particle optics (8 atoms, 1,024 k-points, 69 bands, k·p interpolation between the k-points, spin-polarised): 44 s on 16 vCPUs (Intel Xeon).", "r²SCAN single point with independent-particle optics (8 atoms, 1,024 k-points, 1 k-point for the optics, 15 empty bands, spin-polarised): 29 s on 16 vCPUs (AMD EPYC).", "Together these used 33 vCPU-minutes."]}}